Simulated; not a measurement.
{"defect": "a regular Si atom, as a place where a carrier may trap itself", "place": "2.5 Å into the amorphous SiO₂ from interface 4, the lower (001) face of Si under SiO₂", "stack": "HfO₂/SiO₂ on Si(001)", "series": ["regular sites of one stack as traps, in a stack of HfO₂/SiO₂ on Si(001)"], "model": "The clean cell has 289 atoms and is 10.9 × 10.9 Å in the plane. It repeats 16 Å of Si, 6 Å of amorphous SiO₂, 10 Å of amorphous HfO₂ and 6 Å of amorphous SiO₂, with no vacuum. The cell is a periodic stack of 16 Å of Si(001), at its own r²SCAN lattice in the plane, and 10 Å of amorphous HfO₂, of about 9.5 g/cm³, with 6 Å of amorphous SiO₂ between them on each side. The channel's two faces have 24 Si–O and 4 Si–H bonds, and 2 Si–Si between their own atoms. The film has just enough oxygen to close every shell. The learned potentials NEP89 and PET-MAD melted the film and cooled it over about 160 ps, with restraints that kept the faces' chosen bonds, the layers and a small dipole, and kept it from crystallising. It was chosen from several such quenches for a clean gap and a weak field in the channel, in r²SCAN. r²SCAN made and undid 24 defects in it, to let it settle, and relaxed its atoms and its period. A real interface has many local structures, and this is only one model.", "method": "Plane-wave PAW DFT in our DFT code, with waves that fade out about a cutoff of 510 eV and end at 561, the one k-point (¼, ¼, ¼) and 0.01 eV of Gaussian smearing. The meta-GGA r²SCAN and the screened hybrid HSE06 each relaxed all the atoms, at a fixed lattice. The learned potential PET-MAD, which knows no charge, relaxed 40 starts near this site and proposed 11 forms. Rough neutral single points, and then the relaxed states' orbitals, suggested which charges could be stable with the Fermi level between about -1.6 and 2.7 eV on HSE06's scale below. No charge past ±4 was tried, nor past ±2 in a cell that differs from the clean one only by an O atom or an added H. r²SCAN relaxed the likeliest forms, and some that were built by rule, with the charge 0 or −1. In each charge that it held, it also relaxed any new form among the lowest two that another learned potential found from those forms and 32 or more distortions. That search had two rounds, whose starts and forms are counted together, repeats included. The second had more and other distortions, and handed up to twice as many forms to r²SCAN. HSE06 relaxed the lowest of them and further starts, with the charge 0 or −1. Each charge's lowest state was then solved again, in every functional, with a free spin and a search for lower electronic states. A charge counts only if it stays at the defect. Its periodic images are removed by this study's own solution of Komsa and Pasquarello's model, with a Gaussian charge and a fitted dipole between layers of calculated permittivity, lined up at the far atoms. As a check, HSE06 relaxed each state again in a cell of twice the area, without that search. A layer's band edges are calculated apart, in the same functional on a k-mesh, and lined up by the potential at its inner atoms. They are the bulk material's, and lack a thin layer's confinement, though a monolayer's are those of the lone sheet. A crystal's have r²SCAN's shift from spin–orbit coupling, which nothing else has, and a glass's lie in the tails of its bands. No energy has vibrations or temperature.", "known_errors": "Against 10 measured levels of dangling bonds at Si and SiC under SiO₂, HSE06 was 0.58 eV off on average (28% of the gap). That failed our check, as it did no better between like cases than predicting no change. On Si its +1/0 levels were on average 0.31 eV too low (28%), and its 0/−1 levels 0.13 eV too high (12%). On SiC those of a C adatom over a second-layer C, which may not be the measured centre, were 2.01 eV too high (62%). Against 46 measured levels of main-group defects in bulk crystals, placed in the middle of such stacks' channels, HSE06 gave a value for 43, and was 0.13 eV off on average (7% of the gap). That missed our marks, but beat predicting no change between like cases. Against 24 measured levels of transition metals placed likewise, HSE06 was 0.18 eV off on average (13% of the gap). That passed our check. Against 9 measured levels in insulators, which are less surely assigned, HSE06 gave a value for 7, and was 0.54 eV off on average (8% of the insulator's calculated gap), mostly too low. That missed our marks, but beat predicting no change between like cases. Against 36 measured valence offsets at insulators, HSE06 was 0.73 eV off on average (36% of their size), mostly too low. That missed our marks, but beat predicting no change between like cases. HSE06's isotropic hyperfine couplings were a median of 22% from 9 measured ones. That missed our marks, but beat predicting no change between like cases. This stack's HSE06 barrier for holes from Si into amorphous SiO₂, as a mean over its interfaces, is 0.61 eV (14%) under the median of 4 laboratories' measurements. This stack's HSE06 barrier for holes from amorphous HfO₂ into amorphous SiO₂, as a mean over its interfaces, is 0.54 eV (53%) under the median of 2 laboratories' measurements. This stack's HSE06 barrier for electrons from the valence edge of Si into amorphous SiO₂, as a mean over its interfaces, is 0.63 eV (15%) under the median of 2 laboratories' measurements. A 4×4 k-mesh moved r²SCAN's formation energies of seven defects by up to 0.03 eV (about 1%) in a stack on Si that is 12 Å wide, and a Si vacancy's by 0.18 eV (about 5%) in one of 11 Å. The search for forms had one round unless the method says two, and it can miss a lower one, above all in a glass. After one round, a harder search put some charge over 0.1 eV lower in r²SCAN in 18 of 70 random defects, by 0.55 eV on average (19% of those formation energies) and up to 1.3. After two, a third round did so in 8 of 50 others, by 0.47 eV on average (23% of those formation energies) and up to 1.0. A state with fewer than two unpaired electrons had our DFT code's light search for lower electronic states, and its standard one lowered none of 180 such states. In 139 defects, VASP's r²SCAN levels on the same structures differed by 0.02 eV on average (0.8% of the first layer's HSE06 gap).", "notes": ["The clean stack has this site as it stands, so the formation energies are only those of charging or reshaping it.", "None of the other charges that were tried gave HSE06 a deep level in that range. This cell can't show a shallow level.", "The defect may have further levels in its own layer's wider gap, since a charge whose orbital lies in the bands of Si can't be kept on it here."], "conventions": "Edges, levels and orbitals count from each functional's own valence edge of Si, where that layer comes nearest to the defect. A formation energy has the Fermi level there. Atoms keep their numbers in the clean stack. The near atoms' places count from the defect's centre, with z across the layers. Each is at its periodic image nearest that, so a bond may cross the cell's edge. An IAO charge is an atom's charge in our DFT code's intrinsic atomic orbitals.", "the_site_in_the_clean_stack_in_HSE06": {"atoms": [{"atom": "Si228", "bonds_angstrom": ["O 1.631", "O 1.642", "O 1.644", "O 1.645"], "bond_angles_degrees": [100.7, 102.6, 104.9, 108.1, 118.6, 122.8], "iao_charge": 1.82}]}, "band_edges_eV": {"HSE06": {"Si": {"valence": 0.0, "conduction": 1.13}, "amorphous HfO₂": {"valence": -3.22, "conduction": 2.34}, "amorphous SiO₂": {"valence": -3.81, "conduction": 3.66}}, "HISS": {"Si": {"valence": 0.0, "conduction": 1.41}, "amorphous HfO₂": {"valence": -3.63, "conduction": 2.73}, "amorphous SiO₂": {"valence": -4.33, "conduction": 4.21}}, "TASK": {"Si": {"valence": 0.0, "conduction": 1.0}, "amorphous HfO₂": {"valence": -2.97, "conduction": 2.35}, "amorphous SiO₂": {"valence": -3.59, "conduction": 4.9}}, "r²SCAN": {"Si": {"valence": 0.0, "conduction": 0.76}, "amorphous HfO₂": {"valence": -2.72, "conduction": 1.73}, "amorphous SiO₂": {"valence": -3.22, "conduction": 3.14}}, "G₀W₀ from HSE06, in the bulk crystal, on HSE06's scale, with no like correction to the defect's levels": {"known_error": "G₀W₀'s edges aren't shown to be better than the hybrids'. It has no vertex terms or vibrations, its gap of Si is 1.41 eV, or 26% over the 1.12 measured at room temperature, and a start from r²SCAN made seven crystals' gaps 6 to 15% narrower.", "Si": {"valence": -0.55, "conduction": 0.86}}}, "lowest held charges as the Fermi level rises through the gap of Si": {"HSE06": ["0"], "HISS": ["0"], "TASK": ["0"], "r²SCAN": ["0"]}, "charge_states": [{"charge": "0", "formation_energy_eV": {"HSE06": 0.0, "HISS": 0.0, "r²SCAN": 0.0}, "in_HSE06": {"net_spin_moment_mu_B": 0, "atoms": [{"atom": "Si228", "bonds_angstrom": {"O112": 1.631, "O152": 1.642, "O209": 1.644, "O194": 1.645}, "bond_angles_degrees": [100.7, 102.6, 104.9, 108.1, 118.6, 122.8], "iao_charge": 1.82, "iao_charge_in_the_clean_stack": 1.82}], "largest_move_of_a_host_atom_angstrom": {"within 5 Å": 0.0, "beyond": 0.0}, "included_correction_for_periodic_images_eV": 0.0, "near_atoms_angstrom": {"Si228": [0.0, 0.0, 0.0], "O112": [0.32, 1.0, 1.25], "O152": [1.1, -1.22, 0.14], "O209": [0.31, 0.52, -1.53], "O194": [-1.62, -0.26, -0.04], "Si181": [-0.28, -0.18, -2.87], "Si2": [0.0, 0.69, 2.85], "O109": [-1.17, -0.43, 2.72], "Si185": [2.71, -1.54, 0.18], "O267": [-0.87, -1.66, -2.5], "Si243": [-3.15, -0.84, 0.07], "O161": [3.69, -0.28, -0.11], "O235": [-1.6, 0.62, -3.32], "O157": [-2.67, 2.44, -0.96], "O223": [2.08, 3.06, -0.87], "O111": [-3.24, -1.54, 1.53], "O232": [-3.19, -2.0, -1.07]}}, "change of HSE06's formation energy in a cell of twice the area, eV": 0.0}], "charges_tried_and_not_held": {"HSE06": {"−1": "an electron lay in the stack's own empty states, wholly or in part"}, "r²SCAN": {"−1": "an electron lay in the stack's own empty states, wholly or in part"}}, "run_times": ["r²SCAN relaxation in our DFT code, 6 runs (289 atoms): 156 to 1,350 s each on 16 vCPUs (AMD EPYC, Intel Xeon).", "search of the defect's forms with the learned potential PET-MAD, 2 runs (289 atoms): 220 to 386 s each on 16 vCPUs (AMD EPYC).", "r²SCAN single point with a search for lower states in our DFT code, 2 runs (289 atoms): 184 to 302 s each on 32 vCPUs (AMD EPYC).", "r²SCAN rough single points on the proposed forms in our DFT code, 3 runs (289 atoms): 84 to 241 s each on 16 vCPUs (Intel Xeon).", "relaxations with a learned potential, and not DFT, 2 runs (289 atoms): 7 to 12 s each on one shared H100.", "HSE06 relaxation in our DFT code, 3 runs (289 atoms): 481 to 3,413 s each on 32 vCPUs (AMD EPYC, AMD EPYC 9755).", "HSE06 single point with a search for lower states in our DFT code, 2 runs (289 atoms): 74 s each on one H100.", "HISS single point with a search for lower states in our DFT code (289 atoms): 95 s on one H100.", "HISS single point with a search for lower states in our DFT code (289 atoms): 100 s on one H200.", "TASK single point with a search for lower states in our DFT code (289 atoms): 20 s on one H100.", "TASK single point with a search for lower states in our DFT code (289 atoms): 215 s on 32 vCPUs (AMD EPYC).", "HSE06 relaxation in our DFT code (578 atoms): 81 s on one H200.", "HSE06 relaxation in our DFT code (578 atoms): 48 s on one H100."]}